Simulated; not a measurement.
{"capacitor": "A film of polar (Pca2₁) Hf₀.₅Zr₀.₅O₂ (001), 8 cation planes thick, at the polar bulk's lattice, between Mo(110) electrodes, with Ta in place of the metal of the electrode's first plane at the top face", "model": "It's a periodic stack at 0 K, which starts as one domain with abrupt, coherent interfaces, though the search may move their outermost anions. One slab of the electrode joins the film's top to the next image's bottom, which shorts the capacitor. The cell's area is 79.2 Å², each plane has 6 of the film's cations, and the electrodes are strained onto it. The alloy is one ordered arrangement, with the same composition in every layer, so its gap can differ from a random alloy's. Unless a change is named, the film starts stoichiometric, with each face ending in half of a plane of O, one for each outermost cation. Polarisation is counted from the cubic fluorite's, with every O kept between its two planes of cations.", "method": "Plane-wave PAW DFT in VASP 6.6.1 at 520 eV, with 2 irreducible k-points, Gaussian smearing of 0.15 eV and no spin. For each face the learned potential PET-MAD proposed structures, from a basin-hopping search of the registry and the outermost atoms' places, at one orientation of the electrode. Where it found several low ones, they were ranked by three DFT steps each, in a film of 6 cation planes whose middle was held as in the bulk. The whole stack's atoms and its third cell vector were then relaxed in r²SCAN+rVV10, with PET-MAD proposing the steps. Every other method is a single point on that structure. A barrier is the distance from the Fermi level to the film's band edge, extrapolated to its outermost cations along the straight line of the electrostatic potential at its middle's atoms, whose slope is the field. In a polar (001) fluorite that line is fitted with a tail from each face, which falls to 31% a plane, so its field is the one that the middle would have without the faces' distortions. r²SCAN+rVV10's edges are those of a crystal that repeats the film's middle, on a Γ-centred mesh and without spin–orbit coupling. Each other method's edges are those, moved by its difference from r²SCAN+rVV10 in the bulk. r²SCAN+rVV10, PBEsol, LDA and RPBE, whose gaps are too small, are each self-consistent in the whole stack, as is TASK, whose gap is wider. The values with HSE06's edges keep r²SCAN+rVV10's potential and Fermi level in the stack. The polarisation is the Berry phase of the crystal that repeats the middle, and the displacement field adds the electrons' response to the film's field, by PBEsol's optical permittivity. A layer's offset is null where it lacks a fifth or more of the bulk's anions. A contact is a pair within 1.2 times the sum of its covalent radii, and isn't a bond where anions lie between two metals.", "known_errors": "These ideal interfaces miss our marks against measured ones, which are rough, oxidised and full of defects. Our 52 barriers with HSE06's edges are a mean of 0.6 eV (28%) off, counting three that we couldn't calculate as wholly wrong, and their changes between electrodes 0.47 eV (94%), with 71% of signs right. In GaN the Fermi level always came out too near the valence band, by up to 1.2 eV. In our own tests, HSE06 in the whole stack differed from its edges alone by a mean of 0.15 eV, and by up to 0.7 (25%). An electrode twice as thick moved two stacks' barriers by up to 0.07 eV (3%), and Quantum ESPRESSO matched VASP's PBEsol barriers to a mean of 0.01 eV (under 1%). The barriers' changes on switching also miss our mark. Eight are a mean of 0.7 eV (130%) from measured ones, which is worse than guessing no change. SrRuO₃'s screening length on BaTiO₃ is 2.1 and 3.4 times two measured ones. An electrode twice as thick moved two stacks' changes by 0.05 eV (14 and 10%). The four built-in voltages that we checked against measurements were a mean of 1.3 V (about 190%) off, and two had the wrong sign. These energies have no measured values to be checked against. Faces of nearly the same energy can have very different barriers, and the search can miss a lower one. Between HfO₂, Hf₀.₅Zr₀.₅O₂ and ZrO₂ on one electrode, beyond the usual shift between those films, 30% of the barriers differed by over 0.25 eV (14% of their mean), and the worst by 2.5 eV, which can reverse the change on switching. So such a difference may come from the face that was found, and not from the film or electrode.", "numerical_checks": {"polarised_upwards": "The relaxation took 7 DFT points, and left a largest force of 0.049 eV/Å. With the faces' tails fitted, r²SCAN+rVV10's voltage across the film, as the top's barrier less the bottom's, is -0.35 V, where a plain line gives -0.49. A single point with spin, repeated with a tighter tolerance as it hadn't settled, ended with no moment over 0.05 µB. A finer k-mesh moves PBEsol's barriers by up to 0.022 eV (0.6% of its gap), and the voltage across the film from -0.297 to -0.309 V (by 4%).", "polarised_downwards": "The relaxation took 7 DFT points, and left a largest force of 0.027 eV/Å. With the faces' tails fitted, r²SCAN+rVV10's voltage across the film, as the top's barrier less the bottom's, is -0.19 V, where a plain line gives -0.03. A single point with spin ended with no moment over 0.05 µB. A finer k-mesh moves PBEsol's barriers by up to 0.024 eV (0.6% of its gap), and the voltage across the film from -0.178 to -0.198 V (by 11%)."}, "the_film's_bulk": {"lattice": "stress-free", "atoms_in_its_cell": 12, "that_cell's_r²SCAN+rVV10_edges_A": [5.245, 5.035, 5.057], "angles_deg": [90.0, 90.0, 90.0], "gaps_eV": {"r²SCAN+rVV10": 4.59, "PBEsol": 4.03, "LDA": 3.97, "RPBE": 4.14, "TASK": 5.33, "HSE06": 5.75}, "the_polar_phase's_r²SCAN+rVV10_polarisation_across_the_film_uC_per_cm2": 54.7, "its_PBEsol_optical_permittivity": 5.22}, "the_electrodes": {"crystal": "bcc Mo", "face": "Mo(110)", "r²SCAN+rVV10_bulk_a_b_c_A": [3.14, 3.14, 3.14], "principal_strains_to_fit_the_film_percent": [2.6, 0.7], "atomic_planes": 5, "atoms_in_its_first_plane": {"Mo": 11}}, "on_switching": {"about": "Each polarity has its own lowest interfaces, so these include any change in their bonding or registry, which a real electrode may not follow. The effective screening length is ε₀ times the barrier's change over the displacement field's, and is negative where that bonding outweighs the imperfect screening.", "the_bottom_electrode": {"electron_barrier_with_the_polarisation_pointing_away_less_towards_it_eV": {"r²SCAN+rVV10": 0.07, "PBEsol": 0.04, "LDA": 0.05, "RPBE": 0.05, "TASK": 0.07, "the_methods_agree_in_sign": "too close to tell", "PBEsol_on_a_finer_k-mesh": 0.04}, "r²SCAN+rVV10_effective_screening_length_A": 0.006}, "the_top_electrode": {"electron_barrier_with_the_polarisation_pointing_away_less_towards_it_eV": {"r²SCAN+rVV10": 0.09, "PBEsol": 0.08, "LDA": 0.08, "RPBE": 0.07, "TASK": 0.1, "the_methods_agree_in_sign": "yes", "PBEsol_on_a_finer_k-mesh": 0.07}, "r²SCAN+rVV10_effective_screening_length_A": 0.007}, "built-in_voltage_as_the_top's_electron_barrier_less_the_bottom's_interpolated_to_no_displacement_field_V": {"r²SCAN+rVV10": -0.27, "PBEsol": -0.24, "LDA": -0.24, "RPBE": -0.26, "TASK": -0.32, "the_methods_agree_in_sign": "yes"}, "mean_of_the_two_electron_barriers_upwards_less_downwards_eV": {"r²SCAN+rVV10": -0.01, "PBEsol": -0.02, "LDA": -0.02, "RPBE": -0.01, "TASK": -0.01, "the_methods_agree_in_sign": "too close to tell"}, "energy_polarised_upwards_less_downwards_J_per_m2": {"r²SCAN+rVV10": 0.36, "PBEsol": 0.31, "LDA": 0.3, "RPBE": 0.31, "the_methods_agree_in_sign": "yes", "PBEsol_on_a_finer_k-mesh": 0.31}, "r²SCAN+rVV10_voltage_on_the_top_electrode_that_would_make_both_equally_stable_to_first_order_V": -0.33}, "what_the_change_does": {"about": "These are against the same capacitor with no change. The changed face was searched afresh, so they include any change in its reconstruction or registry, which can outweigh a small change's own effect.", "without_the_change": "It stays polar, with 98% of the bulk's polarisation across its middle.", "polarised_upwards": {"outcome": "It stays polar, with 94% of the bulk's polarisation across its middle.", "shift_of_the_top's_electron_barrier_eV": {"r²SCAN+rVV10": -0.29, "PBEsol": -0.24, "LDA": -0.24, "RPBE": -0.26, "TASK": -0.33, "the_methods_agree_in_sign": "yes"}}, "polarised_downwards": {"outcome": "It stays polar, with 102% of the bulk's polarisation across its middle.", "shift_of_the_top's_electron_barrier_eV": {"r²SCAN+rVV10": -0.28, "PBEsol": -0.23, "LDA": -0.23, "RPBE": -0.25, "TASK": -0.32, "the_methods_agree_in_sign": "yes"}}}, "polarised_upwards": {"outcome": "It stays polar, with 94% of the bulk's polarisation across its middle.", "between_the_outermost_cation_planes_A": 17.61, "barriers_at_the_bottom_and_top_eV": {"HSE06's edges on r²SCAN+rVV10's line-up": {"for_electrons": [1.98, 1.63], "for_holes": [3.79, 4.14]}, "r²SCAN+rVV10": {"for_electrons": [1.56, 1.21], "for_holes": [3.06, 3.41]}, "PBEsol": {"for_electrons": [1.31, 1.02], "for_holes": [2.73, 3.03]}, "LDA": {"for_electrons": [1.26, 0.96], "for_holes": [2.73, 3.03]}, "RPBE": {"for_electrons": [1.38, 1.07], "for_holes": [2.78, 3.09]}, "TASK": {"for_electrons": [1.87, 1.47], "for_holes": [3.47, 3.87]}, "PBEsol_on_a_finer_k-mesh": {"for_electrons": [1.33, 1.03], "for_holes": [2.71, 3.02]}}, "upward_field_in_the_film_MV_per_cm": {"r²SCAN+rVV10": -2.0, "PBEsol": -1.7, "LDA": -1.7, "RPBE": -1.8, "TASK": -2.3}, "r²SCAN+rVV10_in_the_middle": {"upward_polarisation_of_its_structure_at_no_field_uC_per_cm2": 51.4, "upward_displacement_field_uC_per_cm2": 50.5, "strain_across_the_film_percent": 0.0}, "r²SCAN+rVV10_cation_planes_from_the_bottom": {"height_A": [0.0, 2.5, 5.04, 7.57, 10.1, 12.63, 15.16, 17.61], "cations'_offset_above_their_layer's_anions_A": [null, 0.26, 0.27, 0.27, 0.28, 0.28, 0.28, null], "that_offset_in_the_bulk_A": [0.29, 0.29, 0.29, 0.29, 0.29, 0.29, 0.29, 0.29], "states_at_the_Fermi_level_per_eV_and_cation": [0.091, 0.0053, 0.0003, 2.9e-05, 0.0001, 0.0012, 0.013, 0.23], "cations'_mean_Bader_charge_e": [2.44, 2.67, 2.67, 2.67, 2.67, 2.67, 2.66, 2.17]}, "r²SCAN+rVV10_interfaces": {"bottom": {"outermost_cations_to_the_electrode's_first_plane_A": 2.78, "that_plane's_buckling_A": 0.29, "outermost_non-metals'_heights_beyond_those_cations_A": {"O": [1.12, 1.17, 1.2, 1.34, 1.34, 1.47]}, "contacts_from_the_film_to_the_electrode": [{"pair": "O–Mo", "per_nm2": 18.9, "shortest_and_mean_A": [2.07, 2.18]}, {"pair": "Zr–Mo", "per_nm2": 13.9, "shortest_and_mean_A": [2.93, 3.39]}, {"pair": "Hf–Mo", "per_nm2": 12.6, "shortest_and_mean_A": [2.93, 3.4]}], "Bader_charge_of_the_electrode's_nearer_half_e_per_nm2": 2.94, "outermost_non-metals'_mean_Bader_charges_e": {"O": -1.24}, "search": "PET-MAD relaxed 192 structures, and DFT tried 4. In J/m² over the chosen one they had 0.00, 0.04, 0.14, 0.15 in r²SCAN+rVV10, roughly, and 0.00, 0.05, 0.10, 0.11 on PET-MAD."}, "top": {"outermost_cations_to_the_electrode's_first_plane_A": 2.63, "that_plane's_buckling_A": 0.52, "outermost_non-metals'_heights_beyond_those_cations_A": {"O": [0.28, 0.28, 0.59, 1.08, 1.09, 1.32]}, "contacts_from_the_film_to_the_electrode": [{"pair": "O–Ta", "per_nm2": 13.9, "shortest_and_mean_A": [2.04, 2.18]}, {"pair": "Zr–Ta", "per_nm2": 15.1, "shortest_and_mean_A": [2.88, 3.31]}, {"pair": "Hf–Ta", "per_nm2": 15.1, "shortest_and_mean_A": [2.93, 3.37]}], "the_film_is_reconstructed_here": "Its atoms under the outermost cations lie up to 0.7 Å from the bulk's sites.", "Bader_charge_of_the_electrode's_nearer_half_e_per_nm2": 1.98, "outermost_non-metals'_mean_Bader_charges_e": {"O": -1.34}, "search": "PET-MAD relaxed 192 structures, and DFT tried 4. In J/m² over the chosen one they had 0.00, 0.03, 0.03, 0.00 in r²SCAN+rVV10, roughly, and 0.00, 0.03, 0.04, 0.05 on PET-MAD."}}, "r²SCAN+rVV10_structure": {"formula": "O96Hf24Zr24Ta11Mo44", "cell_A": [[5.245, 0.0, 0.0], [0.005, 15.105, 0.0], [1.499, 2.5, 31.829]], "only_these_atoms_are_printed": "those from 0.7 Å inside the outermost cations' planes to 3.7 Å outside", "atoms_x_y_z_A": "Mo 3.42 13.15 -2.93; Mo 0.68 14.68 -2.91; Mo 2.11 6.36 -2.89; Mo 4.93 5.02 -2.84; Mo 3.89 10.61 -2.83; Mo 2.45 3.54 -2.73; Mo 0.97 11.87 -2.72; Mo 1.54 9.30 -2.71; Mo 3.01 0.79 -2.68; Mo 4.37 7.68 -2.66; Mo 5.20 2.11 -2.64; O 1.35 4.99 -1.47; O 4.15 3.71 -1.34; O 3.39 9.18 -1.34; O 0.72 13.44 -1.20; O 3.31 14.31 -1.17; O 0.63 8.33 -1.12; Hf 5.06 14.98 -0.04; Zr 2.45 7.65 -0.03; Zr 2.43 12.70 -0.03; Hf 5.08 10.00 -0.01; Zr 2.59 2.52 0.02; Hf 5.13 5.00 0.09; O 0.80 1.58 0.63; O 3.42 5.98 0.68; Hf 5.22 12.46 17.35; Zr 2.70 10.09 17.60; Hf 0.12 2.61 17.62; Zr 2.72 0.04 17.65; Hf 0.14 7.68 17.72; Zr 2.76 4.76 17.73; O 2.09 1.98 17.89; O 4.72 0.71 17.89; O 3.93 6.34 18.20; O 1.31 6.18 18.69; O 1.44 11.63 18.70; O 1.72 8.76 18.93; Ta 4.95 0.61 19.96; Ta 2.10 2.10 20.00; Ta 3.08 11.74 20.17; Ta 0.64 10.23 20.20; Ta 0.29 12.98 20.22; Ta 3.99 6.16 20.23; Ta 3.52 8.92 20.28; Ta 1.51 4.79 20.36; Ta 4.44 3.41 20.37; Ta 2.59 14.48 20.45; Ta 1.12 7.49 20.48"}}, "polarised_downwards": {"outcome": "It stays polar, with 102% of the bulk's polarisation across its middle.", "between_the_outermost_cation_planes_A": 17.62, "barriers_at_the_bottom_and_top_eV": {"HSE06's edges on r²SCAN+rVV10's line-up": {"for_electrons": [1.91, 1.72], "for_holes": [3.86, 4.05]}, "r²SCAN+rVV10": {"for_electrons": [1.49, 1.3], "for_holes": [3.13, 3.32]}, "PBEsol": {"for_electrons": [1.27, 1.09], "for_holes": [2.77, 2.95]}, "LDA": {"for_electrons": [1.21, 1.04], "for_holes": [2.78, 2.95]}, "RPBE": {"for_electrons": [1.33, 1.14], "for_holes": [2.83, 3.02]}, "TASK": {"for_electrons": [1.8, 1.57], "for_holes": [3.55, 3.78]}, "PBEsol_on_a_finer_k-mesh": {"for_electrons": [1.29, 1.1], "for_holes": [2.75, 2.95]}}, "upward_field_in_the_film_MV_per_cm": {"r²SCAN+rVV10": -1.1, "PBEsol": -1.0, "LDA": -1.0, "RPBE": -1.1, "TASK": -1.3}, "r²SCAN+rVV10_in_the_middle": {"upward_polarisation_of_its_structure_at_no_field_uC_per_cm2": -55.8, "upward_displacement_field_uC_per_cm2": -56.3, "strain_across_the_film_percent": -0.1}, "r²SCAN+rVV10_cation_planes_from_the_bottom": {"height_A": [0.0, 2.49, 5.01, 7.53, 10.06, 12.59, 15.12, 17.62], "cations'_offset_above_their_layer's_anions_A": [null, -0.29, -0.3, -0.3, -0.29, -0.29, -0.28, null], "that_offset_in_the_bulk_A": [-0.29, -0.29, -0.29, -0.29, -0.29, -0.29, -0.29, -0.29], "states_at_the_Fermi_level_per_eV_and_cation": [0.14, 0.0077, 0.00062, 5e-05, 4.7e-05, 0.00048, 0.0088, 0.12], "cations'_mean_Bader_charge_e": [2.26, 2.66, 2.67, 2.67, 2.67, 2.67, 2.67, 2.36]}, "r²SCAN+rVV10_interfaces": {"bottom": {"outermost_cations_to_the_electrode's_first_plane_A": 2.56, "that_plane's_buckling_A": 0.31, "outermost_non-metals'_heights_beyond_those_cations_A": {"O": [0.26, 0.36, 0.47, 0.82, 0.84, 1.08]}, "contacts_from_the_film_to_the_electrode": [{"pair": "O–Mo", "per_nm2": 11.4, "shortest_and_mean_A": [2.12, 2.17]}, {"pair": "Hf–Mo", "per_nm2": 13.9, "shortest_and_mean_A": [2.79, 3.26]}, {"pair": "Zr–Mo", "per_nm2": 13.9, "shortest_and_mean_A": [2.79, 3.18]}], "the_film_is_reconstructed_here": "Its atoms under the outermost cations lie up to 0.8 Å from the bulk's sites.", "Bader_charge_of_the_electrode's_nearer_half_e_per_nm2": 0.26, "outermost_non-metals'_mean_Bader_charges_e": {"O": -1.26}, "search": "PET-MAD relaxed 192 structures, and DFT tried 4. In J/m² over the chosen one they had 0.17, 0.00, 0.04, 0.03 in r²SCAN+rVV10, roughly, and -0.03, 0.00, 0.01, 0.01 on PET-MAD."}, "top": {"outermost_cations_to_the_electrode's_first_plane_A": 2.85, "that_plane's_buckling_A": 0.29, "outermost_non-metals'_heights_beyond_those_cations_A": {"O": [1.22, 1.3, 1.37, 1.4, 1.48, 1.49]}, "contacts_from_the_film_to_the_electrode": [{"pair": "O–Ta", "per_nm2": 20.2, "shortest_and_mean_A": [2.07, 2.19]}, {"pair": "Hf–Ta", "per_nm2": 16.4, "shortest_and_mean_A": [3.01, 3.59]}, {"pair": "Zr–Ta", "per_nm2": 13.9, "shortest_and_mean_A": [3.06, 3.47]}], "Bader_charge_of_the_electrode's_nearer_half_e_per_nm2": 4.63, "outermost_non-metals'_mean_Bader_charges_e": {"O": -1.35}, "search": "PET-MAD relaxed 192 structures, and DFT tried 4. In J/m² over the chosen one they had 0.00, 0.02, 0.03, 0.14 in r²SCAN+rVV10, roughly, and 0.00, 0.01, 0.05, 0.09 on PET-MAD."}}, "r²SCAN+rVV10_structure": {"formula": "O96Hf24Zr24Mo44Ta11", "cell_A": [[5.245, 0.0, 0.0], [0.005, 15.105, 0.0], [1.331, -2.44, 31.804]], "only_these_atoms_are_printed": "those from 0.7 Å inside the outermost cations' planes to 3.7 Å outside", "atoms_x_y_z_A": "Mo 2.81 0.58 -2.72; Mo 5.22 1.97 -2.69; Mo 0.89 11.55 -2.59; Mo 1.23 8.81 -2.58; Mo 1.55 6.11 -2.57; Mo 3.94 7.43 -2.56; Mo 3.82 10.20 -2.56; Mo 2.19 3.32 -2.55; Mo 0.51 14.28 -2.47; Mo 4.54 4.80 -2.45; Mo 3.22 12.84 -2.41; O 4.07 1.11 -1.08; O 3.79 8.79 -0.84; O 3.56 3.65 -0.82; O 1.15 8.93 -0.47; O 0.64 14.32 -0.36; O 3.21 13.18 -0.26; Zr 2.49 10.33 -0.11; Zr 2.46 5.21 -0.09; Hf 5.17 7.44 -0.07; Hf 5.13 12.50 -0.01; Zr 2.53 15.07 0.05; Hf 5.03 2.53 0.22; O 1.82 14.12 16.95; O 4.47 8.45 16.98; Hf 0.17 5.03 17.53; Zr 2.70 7.51 17.56; Zr 2.81 12.46 17.64; Zr 2.69 2.46 17.64; Hf 0.14 0.01 17.65; Hf 0.18 10.14 17.68; O 1.98 10.82 18.84; O 4.56 11.69 18.91; O 1.06 6.35 18.99; O 1.75 0.93 19.02; O 3.90 5.02 19.10; O 1.29 3.69 19.11; Ta 5.11 7.87 20.34; Ta 3.52 0.90 20.37; Ta 2.20 9.24 20.38; Ta 2.72 6.48 20.44; Ta 4.08 13.25 20.44; Ta 0.65 2.22 20.45; Ta 3.07 3.69 20.51; Ta 1.19 14.60 20.52; Ta 0.30 5.04 20.53; Ta 1.64 11.94 20.53; Ta 4.54 10.52 20.62"}}, "run_times": ["r²SCAN+rVV10 relaxation of the film's bulk crystal in VASP (12 atoms): 974 s on 32 vCPUs (AMD EPYC).", "r²SCAN+rVV10, PBEsol, LDA, RPBE, TASK band edges of the film's bulk crystal in VASP (12 atoms): 110 s on 32 vCPUs (AMD EPYC).", "HSE06 band edges of the film's bulk crystal in VASP (12 atoms): 2,856 s on 32 vCPUs (AMD EPYC).", "r²SCAN+rVV10 Berry phases and PBEsol optical permittivity of the film's bulk crystal in VASP (12 atoms): 1,084 s on 32 vCPUs (AMD EPYC).", "r²SCAN+rVV10 relaxation of an electrode's bulk crystal in VASP (2 atoms): 164 s on 16 vCPUs (AMD EPYC).", "search for an interface's structure with the learned potential PET-MAD, 4 runs (127 atoms): 579 to 1,125 s each on 32 vCPUs (AMD EPYC, Intel Xeon).", "first relaxation of a capacitor with the learned potential PET-MAD, 18 runs (163 to 199 atoms): 12 to 45 s each on 8 vCPUs (AMD EPYC, Intel Xeon).", "r²SCAN+rVV10 relaxation of a capacitor in VASP, with steps from PET-MAD, 18 runs (163 to 199 atoms): 1,521 to 5,478 s each on 32 vCPUs (AMD EPYC, Intel Xeon).", "r²SCAN+rVV10 single point of a capacitor in VASP, with Bader charges by critic2, 3 runs (199 atoms): 1,442 to 2,712 s each on 32 vCPUs (AMD EPYC, Intel Xeon).", "PBEsol, LDA, RPBE single points of a capacitor in VASP, 3 runs (199 atoms): 1,541 to 2,089 s each on 32 vCPUs (AMD EPYC, Intel Xeon).", "PBEsol single point of a capacitor in VASP, 3 runs (199 atoms): 1,332 to 1,834 s each on 32 vCPUs (AMD EPYC, Intel Xeon).", "r²SCAN+rVV10 single point of a capacitor with spin in VASP, 3 runs (199 atoms): 3,331 to 4,545 s each on 32 vCPUs (AMD EPYC, Intel Xeon).", "tighter r²SCAN+rVV10 single point of a capacitor with spin in VASP (199 atoms): 5,622 s on 32 vCPUs (AMD EPYC).", "TASK single point of a capacitor in VASP, 3 runs (199 atoms): 1,437 to 3,344 s each on 32 vCPUs (AMD EPYC, Intel Xeon).", "r²SCAN+rVV10 band edges and Berry phase of a crystal that repeats the film's middle in VASP, 3 runs (12 atoms): 65 to 98 s each on 32 vCPUs (AMD EPYC, Intel Xeon)."]}